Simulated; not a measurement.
{"formula": "U2Tc3Si5", "space_group": "P4/mnc", "property": "relaxed structure and formation energy", "method": {"name": "r²SCAN", "program": "dft", "known_error": "On compounds of Pa to Cm in our tests, with or without rVV10, it missed over 50 measured formation enthalpies by 0.07 to 0.08 eV per atom and 147 volumes by 2.2% on average. Its competing phases and elements may have used any of our builds. Put on one zero, their energies agreed within 0.13 meV per atom in nine of ten, but about one magnetic run in fifty ended in another state."}, "notes": ["A learned potential took the relaxation's first steps, and DFT finished it. No distortion of lower symmetry was looked for, except any that an order of spins or orbitals brings, so the crystal may be unstable against one.", "The values with spin–orbit coupling rest on a further run, with no atom moved and the spins started along c. All the others leave it out. With Pa to Cm we haven't tested the coupling's effect on the formation energy against measurement, and it can differ much between functionals and between programs.", "The hull is built from a list of measured and predicted phases of these elements, in the same method. Most of those were relaxed by a learned potential and then loosely by DFT, which in a few left the potential's cell as it was.", "In our tests the cohesive energies of 22 transition metals missed by 0.4 eV per atom on average, and a compound carries its elements' errors in proportion.", "In our tests the cohesive energies of Th to Cm missed by up to 1 eV per atom.", "The density takes Tc's mass number as 98.", "The states at the Fermi level are averaged over about 0.1 eV.", "A label such as Tc1 counts that element's sites, in the structure's order.", "The formation energy is relative to α-U, hcp Tc and diamond Si.", "A partly filled 5f shell has several states in r²SCAN, and a calculation can end in one that is up to 0.1 eV per atom above the lowest, with another gap and another ranking of the magnetic orders. In our tests, r²SCAN's volumes for metals with moments on uranium ran from 4% too small to 7% too large.", "The moments on uranium are the spins alone, without the orbital moment, which opposes the spin and is usually as large or larger. The real moments on uranium, and their order, may be quite different, and in many such metals they vanish.", "DFT can miss strong correlation in the 5f bands of uranium, so the real states at the Fermi level may be quite different.", "r²SCAN can give a metal moments that are too large, or that the real one lacks, and can choose the wrong order."], "caution": "Some of these results are doubtful; see the notes after them.", "values": {"formation_energy_eV_per_atom": -0.605, "energy_above_hull_meV_per_atom": 0, "cohesive_energy_eV_per_atom": 5.91, "band_gap_eV": 0.0, "states_at_fermi_level_per_eV_per_atom": 0.69, "unenhanced_sommerfeld_coefficient_mJ_per_K2_per_mol_of_atoms": 1.62, "density_g_per_cm3": 9.18, "volume_Å3_per_atom": 16.46, "magnetic_order": "antiferromagnetic", "kind_of_order_is_decided_in_this_method": false, "net_moment_μB_per_formula_unit": 0.0, "formation_energy_with_spin_orbit_eV_per_atom": -0.617, "band_gap_with_spin_orbit_eV": 0.0, "states_at_fermi_level_with_spin_orbit_per_eV_per_atom": 0.71, "dimensions_of_bonding": 3, "is_polar": false, "nearest_neighbours_Å": {"Tc–Si": 2.46, "U–Si": 2.91}, "neighbours": {"U": "9 Si at 2.91 to 3.20 Å and 4 Tc (2 at 3.09 and 2 at 3.31 Å)", "Tc1": "6 Si (4 at 2.46 and 2 at 2.68 Å), 2 Tc at 2.73 Å and 4 U at 3.31 Å", "Tc2": "6 Si (1 at 2.48, 3 at 2.49 and 2 at 2.50 Å), 2 Tc at 2.95 Å and 2 U at 3.09 Å", "Si1": "4 Tc at 2.50 Å, 2 Si at 2.68 and 2.77 Å and 4 U at 3.03 Å", "Si2": "3 Tc (2 at 2.49 and 1 at 2.68 Å), 4 Si (2 at 2.55 and 2 at 2.73 Å) and 4 U (2 at 3.18 and 2 at 3.20 Å)", "Si3": "4 Tc (2 at 2.46, 1 at 2.48 and 1 at 2.49 Å), 2 Si at 2.55 Å and 3 U (1 at 2.91 and 2 at 2.92 Å)"}, "shortest_distances_of_other_pairs_Å": {"U–U": 3.84}, "lowest_mixture_of_other_formulas": [{"formula": "U2Tc3Si4", "space_group": "P2_1/c", "share_of_atoms": 0.704, "formation_energy_eV_per_atom": -0.595, "structure_is_by_analogy": true}, {"formula": "Tc4Si7", "space_group": "Cm", "share_of_atoms": 0.18, "formation_energy_eV_per_atom": -0.57, "structure_is_by_analogy": true}, {"formula": "U3Si5", "space_group": "P-62m", "share_of_atoms": 0.116, "formation_energy_eV_per_atom": -0.441, "structure_is_from": "our own calculations"}], "energy_above_that_mixture_meV_per_atom": -32}, "structure": {"cell": {"a": 10.987, "c": 5.453}, "sites": [["U", "8h", 0.0742, 0.2357, 0], ["Tc", "4d", 0, 0.5, 0.25], ["Tc", "8h", 0.3561, 0.6236, 0], ["Si", "4e", 0, 0, 0.2459], ["Si", "8g", 0.1725, 0.6725, 0.25], ["Si", "8h", 0.1848, 0.4762, 0]], "relaxed_in": "r²SCAN", "before_relaxation": {"source": "a calculated one from the Materials Project", "space_group": "P4/mnc", "cell": {"a": 10.94, "c": 5.481}, "sites": [["U", "8h", 0.0737, 0.2356, 0], ["Tc", "4d", 0, 0.5, 0.25], ["Tc", "8h", 0.358, 0.6244, 0], ["Si", "4e", 0, 0, 0.2347], ["Si", "8g", 0.1742, 0.6742, 0.25], ["Si", "8h", 0.1842, 0.4754, 0]]}}, "notes_on_the_results": {"notes": ["Learned potentials relaxed some other structures of this formula and put them higher, and DFT didn't calculate them, so one may still be lower. The nearest is in space group Ibam, and is estimated to lie about 35 meV per atom higher.", "The relaxed crystal is itself among the listed phases, one from the Materials Project, and the Materials Project or the COD lists a sample in its space group.", "Technetium and uranium have no stable isotopes, so this crystal is radioactive.", "The magnetic order is undecided, since the lowest states are too close to rank with confidence."]}, "run_times": {"relaxation_and_ground_state": ["The learned potential PET-OMat, first guess at the structure, which DFT may not use (40 atoms): 8 s on 4 vCPUs (Intel Xeon).", "r²SCAN single point, 33 runs: from 45 s (40 atoms, 72 k-points, light settings) to 18 min (40 atoms, 72 k-points, spin-polarised, light settings) on 4 vCPUs, summing to 3.0 h.", "r²SCAN single point, 10 runs (spin-polarised): from 28 s (40 atoms, 90 k-points, light settings) to 3.9 min (80 atoms, 45 k-points, light settings) on 16 vCPUs (AMD EPYC), summing to 19 min.", "r²SCAN relaxation, 2 runs (40 atoms, 72 k-points, spin-polarised): 5.5 min (7 steps) and 18 min (10 steps) on 16 vCPUs (AMD EPYC).", "r²SCAN relaxation (40 atoms, 72 k-points, spin-polarised, 6 steps): 42 s on one H100 GPU.", "r²SCAN single point (40 atoms, 72 k-points, spin-polarised, light settings): 8.3 min on 4 vCPUs (Intel Xeon 6975P-C).", "r²SCAN single point with band energies (40 atoms, 160 k-points, bands at 98 k-points, spin-polarised): 8 s on one H100 GPU.", "r²SCAN single point with density of states (40 atoms, 32 k-points, 256-point k-mesh for the density of states, spin-polarised): 6 s on one H100 GPU.", "r²SCAN+SOC single point with density of states (40 atoms, 32 k-points, 256-point k-mesh for the density of states): 3.0 min on 16 vCPUs (AMD EPYC).", "Together these used 25 vCPU-hours and 56 s of an H100."]}}